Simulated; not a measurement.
{"case": "Ge in place of Si at the interface of C54-TiSi₂(111) on Si(001)", "method": "The results below are calculated by density functional theory, and not measured. Each follows the name of its functional. The learned potential PET-MAD relaxed 312 starting structures. From its lowest, r²SCAN in our DFT code (PAW, 500 eV, Gaussian smearing of 0.1 eV) relaxed 21 to 0.02 eV/Å on a shifted 3×2 k-mesh, and gave the listed sites' values on 6×4. The slab has a dipole correction. Its two ends are held, at the distance that PET-MAD's relaxation or else the clean cell gave, unless r²SCAN's stress across it was over 0.3 GPa and so reset that. HSE06, also in our DFT code, ran on the whole cell at r²SCAN's structures. Its value is its difference from r²SCAN on 3×2, added to r²SCAN's. Taking that on 2×1 instead moves the energies and shifts that are given by up to 0.01 eV. For 4 of HSE06's sites our DFT code warned that a state with a gap or unpaired electrons might lie lower, which wasn't pursued. Band edges are the bulk crystal's in the same functional, placed in the cell by the potential at its atoms. For the lower density, only each region's lowest site, and any undistorted rival of a distorted one, were relaxed again by r²SCAN in a wider cell, with spin where they had it and values on 3×3. The meshes leave a change of under about 0.03 eV between the densities unresolved. A site has spin only where a moment is given. Nothing has spin–orbit coupling.", "check_against_measurements": "This method failed its check against measurements: r²SCAN missed 14 segregation and partition energies at silicides and germanides by 0.46 eV (root mean square), against 0.28 eV for guessing zero, though nearly all of those rest on one study each and about half weren't at equilibrium. Its shifts at the lowest site missed 22 measured changes in the effective barrier, mostly at unknown densities of dopant, by 0.26 eV, against 0.29 eV for guessing no change, and had the right sign for only 11 of the 15 that were 0.1 eV or more. No measurement tested the segregation energy from the semiconductor's interior, which site is lowest, the barriers themselves, or any value in HSE06 or at the lower density.", "numerical_checks": "In 24 cases at contacts, r²SCAN single points in VASP came within 0.08 eV of our DFT code's for one segregation energy each and any shift, and a finer k-mesh moved those by up to 0.04 eV. A longer search found no lower site for that energy but for a form of Se in Si that only a dense sheet can take. A slab thinner by a fifth moved four dopants' energies at one contact by up to 0.07 eV from the semiconductor's interior and 0.13 eV from the metal's.", "limits": "This is one ordered interface at 0 K, with one dopant atom in each cell. It has no steps, dislocations, vacancies, clusters or second phases, which can dominate a real sample, and nothing tests whether so much of the dopant would dissolve.", "interface": "Calculated figures here are r²SCAN's, unless another method is named. C54-TiSi₂ (space group Fddd, with a = 8.23, b = 4.78 and c = 8.52 Å before straining) is laid with its (111) face on Si(001), and its [1 0 −1] direction along the semiconductor's [1 1 0]. The semiconductor has r²SCAN's own lattice, and the contact is strained to fit it, by −2.5% along that direction and +1.2% across it, with a shear strain of 1.3%. That leaves it under a mean compression of 1.7 GPa, which a relaxed film lacks. That stress raises a dopant's energy inside the contact by about 0.05 eV for each 5 Å³ that it adds, and does the opposite for one that shrinks the crystal. This orientation was picked because it fits a small cell, and needn't be the one in which a real film grows. The Si ends in a plane of 6 Si, with 2 bonds between those atoms. The next plane has 1 Si, and the one over it 4 Ti and 3 Si. At the interface, 1 Si lies off the contact's own sites, and is counted with it. The bonds from the semiconductor to the contact, up to 1.2 times the sum of the covalent radii, are 19 Si–Ti of 2.52 to 3.12 Å and 5 Si–Si of 2.36 to 2.57 Å. The slab has 30 Å of the semiconductor under 16 Å of the contact. The contact's far face is held on the strained crystal's sites, and is bare. Hydrogen closes every bond of the semiconductor's far face. The learned potential PET-MAD searched over where each crystal ends and how the two lie, with single atoms of Ti and Si added or removed, and r²SCAN relaxed 10 of its lowest structures. The lowest of those was taken. Short anneals with that potential then found no lower arrangement of the same atoms. The search may have missed a lower structure, and kept only abrupt ones, so any mixing or further reaction of the two crystals is left out. The structure wasn't compared with a measured one.", "definitions": "The segregation energy is that of the cell with Ge on the lowest site found at the interface, less that with it on the lowest found in one side's interior, both in place of Si. It is negative where the dopant prefers the interface, which reaches from about 4.0 Å under the boundary to 3.9 Å over it. The boundary is the height at which Si, below, meets C54-TiSi₂. The energies in sites count from that lowest site at the interface. Every cell is neutral and has one dopant, so in an interior too the dopants form a sheet. Its carriers can pass to the other side, 1 to 2 nm away, so that reference isn't a bulk crystal's at a set Fermi level. The shift is the doped cell's barrier for electrons less the clean cell's, from the electrostatic potential at the deep atoms of each side, so that it includes any band bending in the first 1 to 2 nm. The barrier for holes changes by as much the other way. A barrier lies between the Fermi level and a band edge of bulk Si, and is negative where the Fermi level is in that band. Ge was also tried in place of Ti or as an interstitial, with DFT only where the potential put that near the lowest. Sites that replace different atoms are compared at the chemical potentials that the crystals Si and TiSi₂ set.", "dopant_density_in_1e14_per_cm2": 1.12, "segregation_energy_eV": {"from the interior of Si": {"r2SCAN": -0.02, "HSE06": -0.03}, "from the interior of C54-TiSi₂": {"r2SCAN": -0.32, "HSE06": -0.31}}, "electron_barrier_shift_eV": {"r2SCAN": -0.01, "HSE06": -0.01}, "lowest_site_at_the_interface": {"relaxed_in": "r2SCAN", "place": "the second atomic layer of Si", "sort": "in place of Si", "height_over_the_boundary_A": -1.8, "neighbours": "4 Si at 2.41 to 2.48 Å", "replaces_atom": 129}, "partition_energy_eV": {"inside C54-TiSi₂ less inside Si": {"r2SCAN": 0.29, "HSE06": 0.28}}, "barriers_eV": {"r2SCAN": {"clean": {"for electrons": 0.34, "for holes": 0.44}, "doped": {"for electrons": 0.33, "for holes": 0.45}}, "HSE06": {"clean": {"for electrons": 0.49, "for holes": 0.66}, "doped": {"for electrons": 0.48, "for holes": 0.67}}}, "at_a_lower_density_in_r2SCAN": {"dopant_density_in_1e14_per_cm2": 0.56, "segregation_energy_eV": {"from the interior of Si": -0.03, "from the interior of C54-TiSi₂": -0.32}, "electron_barrier_shift_eV": -0.01, "neighbours_at_the_interface": "4 Si at 2.41 to 2.48 Å"}, "sites": [{"relaxed_in": "r2SCAN", "place": "the interior of Si", "sort": "in place of Si", "height_over_the_boundary_A": -14.2, "neighbours": "4 Si at 2.39 Å", "replaces_atom": 87, "counts_as_the_interface": false, "energy_eV": {"r2SCAN": 0.02, "HSE06": 0.03}}, {"relaxed_in": "r2SCAN", "place": "the seventh atomic layer of Si", "sort": "in place of Si", "height_over_the_boundary_A": -8.7, "neighbours": "4 Si at 2.39 to 2.40 Å", "replaces_atom": 80, "counts_as_the_interface": false, "energy_eV": {"r2SCAN": 0.02}}, {"relaxed_in": "r2SCAN", "place": "the third atomic layer of Si", "sort": "in place of Si", "height_over_the_boundary_A": -3.2, "neighbours": "4 Si at 2.39 to 2.44 Å", "replaces_atom": 136, "counts_as_the_interface": true, "energy_eV": {"r2SCAN": 0.0, "HSE06": 0.01}, "electron_barrier_shift_eV": {"r2SCAN": -0.01, "HSE06": -0.01}}, {"relaxed_in": "r2SCAN", "place": "the second atomic layer of Si", "sort": "in place of Si", "height_over_the_boundary_A": -1.9, "neighbours": "5 Si at 2.39 to 2.90 Å and 1 Ti at 3.04 Å", "replaces_atom": 133, "counts_as_the_interface": true, "energy_eV": {"r2SCAN": 0.02}, "electron_barrier_shift_eV": {"r2SCAN": -0.01}}, {"relaxed_in": "r2SCAN", "place": "the second atomic layer of Si", "sort": "in place of Si", "height_over_the_boundary_A": -1.9, "neighbours": "4 Si at 2.40 to 2.55 Å and 1 Ti at 2.81 Å", "replaces_atom": 141, "counts_as_the_interface": true, "energy_eV": {"r2SCAN": 0.01}, "electron_barrier_shift_eV": {"r2SCAN": -0.02}}, {"relaxed_in": "r2SCAN", "place": "the second atomic layer of Si", "sort": "in place of Si", "height_over_the_boundary_A": -1.8, "neighbours": "4 Si at 2.41 to 2.48 Å", "replaces_atom": 129, "counts_as_the_interface": true, "energy_eV": {"r2SCAN": 0.0, "HSE06": 0.0}, "electron_barrier_shift_eV": {"r2SCAN": -0.01, "HSE06": -0.01}}, {"relaxed_in": "r2SCAN", "place": "the first atomic layer of Si", "sort": "in place of Si", "height_over_the_boundary_A": -0.7, "neighbours": "3 Si at 2.41 to 2.51 Å and 2 Ti at 2.70 Å", "replaces_atom": 146, "counts_as_the_interface": true, "energy_eV": {"r2SCAN": 0.04}, "electron_barrier_shift_eV": {"r2SCAN": -0.01}}, {"relaxed_in": "r2SCAN", "place": "the interior of C54-TiSi₂", "sort": "in place of Si", "height_over_the_boundary_A": 6.8, "neighbours": "3 Si at 2.53 to 2.75 Å and 5 Ti at 2.55 to 2.80 Å", "replaces_atom": 191, "counts_as_the_interface": false, "energy_eV": {"r2SCAN": 0.32, "HSE06": 0.31}}, {"relaxed_in": "r2SCAN", "place": "the interior of C54-TiSi₂", "sort": "in place of Si", "height_over_the_boundary_A": 6.8, "neighbours": "4 Si at 2.53 to 2.77 Å and 5 Ti at 2.54 to 2.81 Å", "replaces_atom": 207, "counts_as_the_interface": false, "energy_eV": {"r2SCAN": 0.34}}], "change_in_an_electrons_potential_energy": {"about": "In r²SCAN, with the dopant on that lowest site: the median over the other atoms in slices of 4 Å, against the deep atoms of Si.", "height_over_the_boundary_A": [-30, -26, -22, -18, -14, -10, -6, -2, 2, 6, 10, 14], "eV": [0.0, 0.0, 0.0, 0.0, 0.0, 0.0, 0.0, 0.01, 0.01, 0.01, 0.01, 0.01]}, "structures": {"about": "Cartesian positions in Å, both relaxed in r²SCAN. The doped one has the lowest site at the interface, and began from PET-MAD's relaxed structure. Atoms count from 1.", "cell": [[7.6993, 0.0, 0.0], [0.0, 11.5489, 0.0], [0.0, 0.0, 60.6625]], "boundary_z": 38.3, "held_atoms": [1, 2, 9, 10, 17, 18, 25, 26, 33, 34, 41, 42, 49, 50, 51, 52, 53, 54, 55, 56, 57, 58, 59, 60, 203, 204, 205, 206, 219, 220, 221, 222, 235, 236, 237, 238, 251, 252, 253, 254], "clean": ["Si 1.613 9.619 7.873", "Si 1.961 11.544 9.159", "Si 3.881 7.694 10.517", "Si 3.844 9.618 11.877", "Si 5.769 5.768 13.237", "Si 5.772 7.693 14.598", "Si 7.697 3.843 15.958", "Si 7.697 5.767 17.319", "Si 1.613 1.920 7.873", "Si 1.961 3.844 9.159", "Si 3.881 11.543 10.518", "Si 3.844 1.919 11.877", "Si 5.769 9.618 13.237", "Si 5.772 11.542 14.598", "Si 7.697 7.692 15.958", "Si 7.697 9.617 17.319", "Si 1.613 5.769 7.873", "Si 1.961 7.694 9.159", "Si 3.881 3.844 10.517", "Si 3.844 5.769 11.877", "Si 5.769 1.918 13.237", "Si 5.772 3.843 14.597", "Si 7.697 11.542 15.958", "Si 7.697 1.918 17.319", "Si 5.462 9.619 7.874", "Si 5.810 11.544 9.159", "Si 0.032 7.694 10.517", "Si 7.694 9.618 11.877", "Si 1.920 5.768 13.237", "Si 1.922 7.693 14.597", "Si 3.847 3.843 15.957", "Si 3.847 5.767 17.319", "Si 5.462 1.920 7.873", "Si 5.811 3.844 9.159", "Si 0.032 11.543 10.517", "Si 7.694 1.919 11.877", "Si 1.920 9.618 13.237", "Si 1.922 11.542 14.597", "Si 3.847 7.692 15.958", "Si 3.847 9.617 17.319", "Si 5.462 5.769 7.874", "Si 5.810 7.694 9.159", "Si 0.032 3.844 10.517", "Si 7.694 5.769 11.877", "Si 1.920 1.918 13.237", "Si 1.922 3.843 14.597", "Si 3.847 11.542 15.958", "Si 3.847 1.918 17.318", "H 0.140 9.620 7.670", "H 2.180 9.618 6.500", "H 0.139 1.919 7.671", "H 2.179 1.920 6.500", "H 0.139 5.769 7.670", "H 2.180 5.769 6.500", "H 6.028 9.619 6.500", "H 3.989 9.619 7.672", "H 3.989 1.919 7.672", "H 6.028 1.919 6.500", "H 6.028 5.769 6.500", "H 3.989 5.769 7.673", "Si 1.922 1.918 18.679", "Si 1.922 3.842 20.042", "Si 3.847 11.541 21.400", "Si 3.848 1.915 22.763", "Si 5.773 9.617 24.120", "Si 5.771 11.537 25.488", "Si 7.699 7.697 26.848", "Si 7.698 9.619 28.219", "Si 1.932 5.773 29.555", "Si 1.918 7.683 30.941", "Si 3.842 3.825 32.275", "Si 1.922 5.766 18.680", "Si 1.922 7.691 20.041", "Si 3.847 3.842 21.404", "Si 3.848 5.766 22.766", "Si 5.772 1.914 24.126", "Si 5.774 3.837 25.489", "Si 7.696 11.537 26.847", "Si 0.001 1.908 28.211", "Si 1.924 9.614 29.587", "Si 1.938 11.531 30.966", "Si 3.855 7.686 32.285", "Si 1.922 9.616 18.680", "Si 1.923 11.542 20.039", "Si 3.847 7.690 21.402", "Si 3.847 9.617 22.761", "Si 5.773 5.765 24.128", "Si 5.775 7.696 25.483", "Si 0.002 3.836 26.849", "Si 0.001 5.767 28.201", "Si 1.923 1.901 29.579", "Si 1.928 3.847 30.904", "Si 3.872 0.005 32.345", "Si 5.771 1.918 18.679", "Si 5.771 3.842 20.041", "Si 7.696 11.542 21.398", "Si 7.696 1.914 22.763", "Si 1.921 9.619 24.119", "Si 1.923 11.538 25.488", "Si 3.843 7.698 26.831", "Si 3.843 9.607 28.213", "Si 5.761 5.772 29.539", "Si 5.775 7.672 30.925", "Si 7.695 3.896 32.238", "Si 5.772 5.767 18.680", "Si 5.772 7.691 20.041", "Si 7.696 3.840 21.403", "Si 7.696 5.765 22.763", "Si 1.922 1.913 24.123", "Si 1.921 3.838 25.482", "Si 3.847 11.536 26.853", "Si 3.846 1.913 28.212", "Si 5.768 9.608 29.574", "Si 5.761 11.537 30.927", "Si 7.689 7.646 32.308", "Si 5.771 9.616 18.679", "Si 5.771 11.542 20.038", "Si 7.696 7.691 21.402", "Si 7.696 9.619 22.759", "Si 1.921 5.765 24.123", "Si 1.918 7.695 25.477", "Si 3.844 3.836 26.844", "Si 3.842 5.775 28.182", "Si 5.775 1.917 29.570", "Si 5.760 3.863 30.905", "Si 7.678 11.518 32.282", "Si 3.830 5.750 33.620", "Si 5.869 1.981 35.017", "Si 5.734 3.862 36.501", "Si 0.124 11.241 37.838", "Si 3.899 9.591 33.672", "Si 5.705 5.711 35.012", "Si 5.696 7.583 36.441", "Si 7.649 4.513 37.838", "Si 3.860 1.950 33.712", "Si 5.806 9.567 35.093", "Si 5.909 0.021 36.325", "Si 0.091 7.155 37.721", "Si 0.005 5.739 33.724", "Si 1.812 1.990 34.929", "Si 1.864 3.818 36.444", "Si 3.823 0.622 37.142", "Si 7.676 9.575 33.644", "Si 1.980 5.737 35.074", "Si 1.965 7.712 36.377", "Si 3.824 2.926 37.617", "Si 7.666 1.963 33.528", "Si 1.930 9.582 34.946", "Si 1.792 0.007 36.178", "Si 3.771 7.650 37.939", "Ti 1.725 3.331 39.183", "Ti 4.665 9.131 40.071", "Si 3.154 7.198 40.528", "Si 3.262 5.378 38.974", "Si 2.482 4.306 41.379", "Ti 2.464 0.499 42.938", "Ti 5.565 6.344 43.834", "Si 4.046 4.374 44.209", "Si 4.740 5.311 41.680", "Si 3.982 2.467 42.602", "Ti 5.539 0.287 39.170", "Ti 0.909 6.141 40.026", "Si 6.990 4.340 40.477", "Si 7.066 2.334 39.066", "Si 6.293 1.379 41.383", "Ti 6.310 9.157 42.975", "Ti 1.717 3.456 43.843", "Si 0.180 1.515 44.238", "Si 0.859 2.430 41.706", "Si 0.127 11.156 42.688", "Ti 1.539 9.011 39.182", "Ti 4.736 3.364 40.068", "Si 3.208 1.419 40.447", "Si 3.116 11.001 39.068", "Si 2.390 10.050 41.391", "Ti 2.454 6.279 42.959", "Ti 5.562 0.557 43.862", "Si 4.027 10.153 44.234", "Si 4.690 11.066 41.708", "Si 3.981 8.251 42.633", "Ti 5.570 6.324 39.160", "Ti 0.888 0.459 40.163", "Si 7.080 10.033 40.670", "Si 6.706 9.175 38.554", "Si 6.286 7.250 41.322", "Ti 6.304 3.389 42.945", "Ti 1.711 9.206 43.854", "Si 0.184 7.255 44.225", "Si 0.868 8.129 41.669", "Si 0.132 5.358 42.611", "Si 3.283 1.521 45.115", "Ti 3.290 9.270 46.703", "Ti 6.403 3.544 47.595", "Si 4.872 1.588 47.964", "Si 5.558 2.528 45.438", "Si 4.819 11.232 46.355", "Si 4.126 10.286 48.872", "Ti 4.119 6.479 50.450", "Ti 7.243 0.750 51.350", "Si 5.714 10.343 51.711", "Si 6.411 11.287 49.181", "Si 5.654 8.439 50.104", "Si 4.971 7.536 52.580", "Ti 4.974 3.731 54.163", "Si 7.246 8.537 52.907", "Si 6.501 5.692 53.809", "Si 7.137 10.178 45.141", "Ti 7.141 6.381 46.703", "Ti 2.553 0.657 47.596", "Si 1.024 10.248 47.968", "Si 1.709 11.179 45.443", "Si 0.969 8.343 46.348", "Si 0.275 7.399 48.870", "Ti 0.271 3.592 50.449", "Ti 3.393 9.412 51.350", "Si 1.865 7.455 51.710", "Si 2.560 8.399 49.181", "Si 1.805 5.549 50.106", "Si 1.121 4.649 52.580", "Ti 1.124 0.843 54.163", "Si 3.396 5.649 52.907", "Si 2.651 2.805 53.809", "Si 3.284 7.298 45.125", "Ti 3.294 3.498 46.695", "Ti 6.403 9.315 47.602", "Si 4.873 7.357 47.967", "Si 5.558 8.289 45.449", "Si 4.818 5.463 46.340", "Si 4.127 4.511 48.867", "Ti 4.120 0.705 50.452", "Ti 7.243 6.523 51.352", "Si 5.715 4.566 51.711", "Si 6.410 5.513 49.181", "Si 5.655 2.664 50.102", "Si 4.971 1.762 52.580", "Ti 4.974 9.505 54.163", "Si 7.246 2.762 52.907", "Si 6.501 11.466 53.809", "Si 7.133 4.417 45.113", "Ti 7.140 0.613 46.700", "Ti 2.555 6.428 47.599", "Si 1.020 4.477 47.970", "Si 1.712 5.407 45.443", "Si 0.973 2.573 46.355", "Si 0.277 1.624 48.869", "Ti 0.271 9.368 50.449", "Ti 3.395 3.637 51.348", "Si 1.866 1.680 51.710", "Si 2.560 2.625 49.179", "Si 1.805 11.325 50.103", "Si 1.121 10.423 52.580", "Ti 1.124 6.618 54.163", "Si 3.396 11.424 52.907", "Si 2.651 8.579 53.809"], "doped": ["Si 1.613 9.619 7.804", "Si 1.961 11.544 9.090", "Si 3.881 7.694 10.451", "Si 3.845 9.619 11.813", "Si 5.770 5.769 13.174", "Si 5.772 7.694 14.537", "Si 7.697 3.845 15.899", "Si 7.697 5.769 17.263", "Si 1.613 1.920 7.805", "Si 1.961 3.844 9.090", "Si 3.881 11.544 10.451", "Si 3.845 1.920 11.813", "Si 5.770 9.619 13.175", "Si 5.772 11.544 14.537", "Si 7.697 7.694 15.900", "Si 7.697 9.619 17.263", "Si 1.613 5.769 7.805", "Si 1.961 7.694 9.090", "Si 3.882 3.844 10.451", "Si 3.845 5.769 11.812", "Si 5.770 1.920 13.175", "Si 5.772 3.845 14.537", "Si 7.697 11.544 15.900", "Si 7.697 1.920 17.262", "Si 5.462 9.619 7.805", "Si 5.810 11.544 9.090", "Si 0.032 7.694 10.451", "Si 7.694 9.619 11.812", "Si 1.920 5.769 13.174", "Si 1.922 7.694 14.537", "Si 3.847 3.845 15.899", "Si 3.847 5.769 17.263", "Si 5.462 1.920 7.805", "Si 5.811 3.844 9.090", "Si 0.032 11.544 10.451", "Si 7.694 1.919 11.812", "Si 1.920 9.619 13.174", "Si 1.922 11.544 14.537", "Si 3.847 7.694 15.900", "Si 3.847 9.619 17.262", "Si 5.462 5.769 7.805", "Si 5.810 7.694 9.090", "Si 0.032 3.844 10.451", "Si 7.694 5.769 11.812", "Si 1.920 1.920 13.175", "Si 1.922 3.845 14.537", "Si 3.847 11.544 15.900", "Si 3.847 1.920 17.261", "H 0.140 9.620 7.601", "H 2.180 9.619 6.431", "H 0.139 1.919 7.602", "H 2.179 1.920 6.432", "H 0.139 5.769 7.602", "H 2.180 5.769 6.432", "H 6.028 9.619 6.432", "H 3.989 9.619 7.604", "H 3.989 1.920 7.603", "H 6.028 1.920 6.432", "H 6.028 5.769 6.432", "H 3.989 5.769 7.604", "Si 1.923 1.921 18.625", "Si 1.923 3.845 19.989", "Si 3.848 11.545 21.350", "Si 3.848 1.920 22.714", "Si 5.773 9.622 24.074", "Si 5.771 11.543 25.441", "Si 7.699 7.701 26.804", "Si 7.697 9.625 28.174", "Si 1.932 5.778 29.515", "Si 1.919 7.694 30.894", "Si 3.844 3.831 32.242", "Si 1.922 5.769 18.626", "Si 1.923 7.694 19.989", "Si 3.848 3.845 21.353", "Si 3.848 5.770 22.717", "Si 5.772 1.919 24.078", "Si 5.774 3.842 25.443", "Si 7.696 11.543 26.803", "Si 0.001 1.914 28.170", "Si 1.924 9.621 29.538", "Si 1.938 11.534 30.921", "Si 3.851 7.697 32.242", "Si 1.923 9.619 18.626", "Si 1.923 11.545 19.987", "Si 3.848 7.694 21.352", "Si 3.848 9.620 22.712", "Si 5.774 5.769 24.080", "Si 5.776 7.699 25.437", "Si 0.002 3.841 26.806", "Si 0.001 5.772 28.160", "Si 1.924 1.908 29.539", "Si 1.930 3.853 30.869", "Si 3.869 0.007 32.304", "Si 5.772 1.921 18.624", "Si 5.772 3.845 19.989", "Si 7.697 11.546 21.348", "Si 7.697 1.919 22.714", "Si 1.921 9.623 24.073", "Si 1.924 11.543 25.442", "Si 3.845 7.702 26.787", "Si 3.846 9.612 28.168", "Si 5.761 5.776 29.501", "Si 5.776 7.677 30.887", "Si 7.696 3.902 32.204", "Si 5.772 5.769 18.626", "Si 5.772 7.694 19.988", "Si 7.697 3.844 21.351", "Si 7.697 5.769 22.714", "Si 1.923 1.918 24.076", "Si 1.922 3.842 25.437", "Si 3.848 11.542 26.808", "Si 3.848 1.919 28.171", "Si 5.769 9.613 29.534", "Si 5.762 11.542 30.891", "Si 7.694 7.656 32.267", "Si 5.772 9.619 18.625", "Si 5.772 11.545 19.986", "Si 7.697 7.694 21.351", "Si 7.697 9.622 22.710", "Si 1.921 5.770 24.077", "Si 1.918 7.699 25.433", "Si 3.845 3.841 26.800", "Si 3.843 5.779 28.141", "Si 5.776 1.922 29.532", "Si 5.761 3.868 30.869", "Si 7.682 11.521 32.243", "Si 3.826 5.763 33.579", "Si 5.865 1.955 34.963", "Ge 5.720 3.884 36.458", "Si 0.124 11.244 37.817", "Si 3.899 9.597 33.639", "Si 5.710 5.769 34.951", "Si 5.701 7.603 36.420", "Si 7.675 4.545 37.831", "Si 3.852 1.950 33.676", "Si 5.808 9.577 35.062", "Si 5.909 0.023 36.302", "Si 0.097 7.156 37.698", "Si 0.017 5.751 33.685", "Si 1.809 1.993 34.907", "Si 1.866 3.822 36.427", "Si 3.821 0.616 37.122", "Si 7.679 9.581 33.611", "Si 1.986 5.741 35.050", "Si 1.969 7.718 36.353", "Si 3.800 2.908 37.625", "Si 7.673 1.965 33.491", "Si 1.931 9.586 34.917", "Si 1.789 0.007 36.154", "Si 3.775 7.651 37.916", "Ti 1.720 3.341 39.177", "Ti 4.666 9.133 40.056", "Si 3.156 7.201 40.515", "Si 3.261 5.380 38.963", "Si 2.481 4.312 41.370", "Ti 2.464 0.502 42.929", "Ti 5.564 6.347 43.827", "Si 4.044 4.377 44.202", "Si 4.740 5.315 41.671", "Si 3.980 2.471 42.592", "Ti 5.540 0.297 39.157", "Ti 0.909 6.149 40.017", "Si 6.989 4.346 40.467", "Si 7.064 2.343 39.059", "Si 6.292 1.384 41.373", "Ti 6.309 9.161 42.965", "Ti 1.715 3.460 43.835", "Si 0.179 1.518 44.230", "Si 0.859 2.433 41.694", "Si 0.125 11.161 42.676", "Ti 1.541 9.013 39.170", "Ti 4.733 3.368 40.059", "Si 3.205 1.422 40.433", "Si 3.117 11.003 39.053", "Si 2.389 10.056 41.378", "Ti 2.453 6.284 42.950", "Ti 5.561 0.561 43.853", "Si 4.027 10.156 44.225", "Si 4.689 11.069 41.697", "Si 3.981 8.255 42.623", "Ti 5.567 6.321 39.152", "Ti 0.886 0.462 40.147", "Si 7.078 10.038 40.656", "Si 6.709 9.179 38.538", "Si 6.286 7.255 41.311", "Ti 6.302 3.393 42.938", "Ti 1.710 9.211 43.845", "Si 0.183 7.258 44.217", "Si 0.868 8.134 41.659", "Si 0.131 5.362 42.602", "Si 3.282 1.525 45.107", "Ti 3.290 9.273 46.697", "Ti 6.402 3.547 47.590", "Si 4.871 1.590 47.960", "Si 5.557 2.531 45.432", "Si 4.818 11.236 46.348", "Si 4.125 10.289 48.867", "Ti 4.119 6.480 50.448", "Ti 7.242 0.752 51.347", "Si 5.714 10.344 51.710", "Si 6.411 11.288 49.177", "Si 5.653 8.441 50.101", "Si 4.971 7.536 52.580", "Ti 4.974 3.731 54.163", "Si 7.246 8.537 52.907", "Si 6.501 5.692 53.809", "Si 7.136 10.181 45.133", "Ti 7.141 6.384 46.697", "Ti 2.552 0.660 47.591", "Si 1.024 10.250 47.963", "Si 1.709 11.182 45.436", "Si 0.968 8.347 46.342", "Si 0.274 7.402 48.865", "Ti 0.271 3.594 50.447", "Ti 3.393 9.413 51.348", "Si 1.866 7.456 51.709", "Si 2.560 8.401 49.177", "Si 1.804 5.551 50.103", "Si 1.121 4.649 52.580", "Ti 1.124 0.843 54.163", "Si 3.396 5.649 52.907", "Si 2.651 2.805 53.809", "Si 3.283 7.301 45.117", "Ti 3.294 3.501 46.690", "Ti 6.402 9.318 47.596", "Si 4.873 7.360 47.962", "Si 5.558 8.292 45.442", "Si 4.817 5.466 46.334", "Si 4.126 4.514 48.862", "Ti 4.120 0.707 50.449", "Ti 7.242 6.525 51.349", "Si 5.715 4.567 51.710", "Si 6.410 5.515 49.178", "Si 5.654 2.666 50.099", "Si 4.971 1.762 52.580", "Ti 4.974 9.505 54.163", "Si 7.246 2.762 52.907", "Si 6.501 11.466 53.809", "Si 7.131 4.421 45.106", "Ti 7.140 0.616 46.694", "Ti 2.554 6.431 47.593", "Si 1.020 4.479 47.965", "Si 1.711 5.410 45.436", "Si 0.972 2.576 46.348", "Si 0.277 1.627 48.864", "Ti 0.271 9.369 50.447", "Ti 3.394 3.638 51.346", "Si 1.867 1.680 51.709", "Si 2.560 2.626 49.176", "Si 1.805 11.327 50.100", "Si 1.121 10.423 52.580", "Ti 1.124 6.618 54.163", "Si 3.396 11.424 52.907", "Si 2.651 8.579 53.809"]}, "run_times": ["r²SCAN relaxation in our DFT code, 22 runs (254 to 255 atoms): 267 to 587 s each on 16 vCPUs (AMD EPYC).", "search of the dopant's sites with the learned potential PET-MAD (254 atoms): 1,079 s on 16 vCPUs (Intel Xeon).", "r²SCAN single point in our DFT code, 16 runs (2 to 254 atoms): 3 to 870 s each on 16 vCPUs (AMD EPYC).", "run in our DFT code that needed a larger machine, 9 runs (254 atoms): 699 to 1,014 s each on 16 vCPUs (AMD EPYC).", "r²SCAN single point in our DFT code, 9 runs (254 atoms): 269 to 805 s each on 60 vCPUs (AMD EPYC, Intel Xeon).", "HSE06 single point in our DFT code, 10 runs (254 atoms): 150 to 509 s each on 32 vCPUs (AMD EPYC).", "r²SCAN relaxation in our DFT code, 4 runs (508 atoms): 606 to 870 s each on 32 vCPUs (AMD EPYC).", "r²SCAN single point in our DFT code, 4 runs (508 atoms): 505 to 827 s each on 32 vCPUs (AMD EPYC).", "r²SCAN band edges of a bulk crystal in our DFT code, 2 runs (2 atoms): 5 s each on 16 vCPUs (AMD EPYC).", "HSE06 band edges of a bulk crystal in our DFT code (2 atoms): 7 s on 16 vCPUs (AMD EPYC)."]}